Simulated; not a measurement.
{"formula": "Hf6Co7Al16", "space_group": "Fm-3m", "property": "magnetic ground state among collinear orders", "method": {"name": "r²SCAN", "program": "dft", "known_error": "On metals of V to Ni other than oxides and halides in our tests, it told rightly whether a magnet has a net moment or is an antiferromagnet in 82 of 96, made strong magnets' net moments 14% too large on average, and gave moments to 13 of 22 that have no magnetic order. Its competing phases and elements may have used one too. Put on one zero, their energies agreed within 0.13 meV per atom in nine of ten, but about one magnetic run in fifty ended in another state."}, "notes": ["The moments are spins alone, and a site's is that within a sphere whose radius is about 0.4 of its atom's shortest bond.", "A label such as Co1 counts that element's sites, in the structure's order.", "The values with spin–orbit coupling rest on a further run, with no atom moved and the spins started along c. All the others leave it out.", "Moments that are too large can reverse the polarisation's sign, as they do in iron.", "In our tests r²SCAN made most magnetic metals' net moments too large, a few by over half. A weak moment can be several times too large, and even a large one may not be real."], "caution": "Some of these results are doubtful; see the notes after them.", "structure": {"cell": {"a": 11.923}, "sites": [["Hf", "24e", 0.3039, 0, 0], ["Co", "4a", 0, 0, 0], ["Co", "24d", 0, 0.25, 0.25], ["Al", "32f", 0.1183, 0.1183, 0.1183], ["Al", "32f", 0.3337, 0.3337, 0.3337]], "relaxed_in": "r²SCAN", "starting_structure": "a calculated one from the Materials Project"}, "values": {"magnetic_order": "ferrimagnetic", "kind_of_order_is_decided_in_this_method": true, "net_moment_μB_per_formula_unit": 6.42, "magnetisation_T": 0.18, "site_moments_μB": {"Hf": 0.22, "Co1": -0.59, "Co2": 0.75}, "spin_polarisation_at_fermi_level_percent": -40, "with_spin_orbit": {"sizes_of_spin_moments_μB": {"Hf": 0.22, "Co": {"from": 0.59, "to": 0.78}}, "net_spin_moment_μB_per_formula_unit": 6.73}, "without_it_on_the_same_k_points": {"sizes_of_spin_moments_μB": {"Hf": 0.23, "Co": {"from": 0.59, "to": 0.79}}, "net_spin_moment_μB_per_formula_unit": 6.85}, "list_of_orders": [{"order": "the ground state's order (spins opposed in all of the Co1–Co2 pairs at 4.22 Å, none of the Co2–Co2 pairs at 4.22 Å and none at 5.96 Å)", "energy_meV_per_magnetic_atom": 0}, {"order": "spins opposed in all of the Co1–Co2 pairs at 4.22 Å and 1/3 of the Co2–Co2 pairs at 5.96 Å (0.2 to 0.7 μB on only 3/7 of the Co)", "energy_meV_per_magnetic_atom": 36}, {"order": "spins opposed in all of the Co2–Co2 pairs at 5.96 Å (0.7 μB on only 2/7 of the Co)", "energy_meV_per_magnetic_atom": 47}]}, "ground_state": {"method": "r²SCAN", "program": "dft", "energy_above_hull_meV_per_atom": 0}, "notes_on_the_results": {"notes": ["By their coarse meshes of k-points, the list's energies can be several meV off.", "The polarisation is averaged over about 0.1 eV, and is negative since it favours the minority spin.", "Spins are opposed in all of the Co1–Co2 pairs at 4.22 Å and in none of the Co2–Co2 pairs at 4.22 Å.", "This is the lowest state found from 15 collinear starts. The list's distances and energies, per Co, are from rougher runs with fewer k-points, on the structure relaxed from parallel spins. Some spins of a parallel start turned over by themselves, so there is no relaxed parallel state to compare with. The list leaves out further states, from +47 up."]}}